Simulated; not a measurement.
{"formula": "AlN", "space_group": "P6_3mc", "property": "spontaneous polarisation and its reversal", "method": {"name": "r²SCAN, by the Berry phase along a path from a relaxed non-polar structure, at 0 K", "program": "The DFT code, with our own scripts for that structure, the path, the branch and the barrier", "known_error": "No measurement tests this route's polarisation, but those of 22 ferroelectric phases were typically 28% from the measured ones in our tests."}, "notes": ["The polarisation by this route is the change from the reference, a non-polar structure halfway to the reversed crystal, on the one branch that the Berry phase follows over 7 points of a path from there to the crystal, which are interpolated and not relaxed. It is the charge that this route carries, and one that moves other atoms, or turns whole molecules, can give another size or the opposite sign.", "The reference was relaxed with its symmetry held, and is given with its own axes, origin and order of sites.", "The reference is the top of the path. Another route could be easier.", "The ideal field comes from the path's steepest slope of the energy against the polarisation, with the whole crystal turning over at once. Real crystals switch at far lower fields, by moving the walls between domains, if they don't break down first.", "The remaining notes are on the crystal's structure and ground state.", "A crystal with this formula and space group has been made, but this one began from another, predicted structure, and needn't have the same arrangement of atoms.", "The gap in r²SCAN is typically 20 to 30% too narrow, by our tests."], "caution": "Some of these results are doubtful; see the notes after them.", "structure": {"cell": {"a": 3.097, "c": 10.034}, "sites": [["Al", "2a", 0, 0, 0], ["Al", "2b", "1/3", "2/3", 0.2489], ["N", "2a", 0, 0, 0.3105], ["N", "2b", "1/3", "2/3", 0.0605]], "relaxed_in": "r²SCAN", "starting_structure": "a calculated one from the Open Quantum Materials Database"}, "values": {"spontaneous_polarisation_μC_per_cm2": null, "switching_barrier_upper_bound_meV_per_atom": 300, "polar_well_depth_upper_bound_meV_per_atom": 300, "ideal_switching_field_upper_bound_MV_per_cm": 82.7, "polarisation_by_this_route_μC_per_cm2": 141, "its_components_along_the_axes_μC_per_cm2": {"c": -141}, "quanta_between_branches_μC_per_cm2": {"c": 193}, "shifts_along_the_polarisation_Å": {"Al1": 0.88, "Al2": 0.34, "N1": -0.18, "N2": 0.18}, "reference_band_gap_eV": 3.26, "reference_energy_above_the_crystal_meV_per_atom": 300, "reference_structure": {"space_group": "Cmce", "cell": {"a": 3.233, "b": 5.452, "c": 10.316}, "sites": [["Al", "8f", 0, 0.1696, 0.0976], ["N", "8f", 0, 0.1687, 0.8933]]}}, "ground_state": {"method": "r²SCAN", "program": "dft", "energy_above_hull_meV_per_atom": 13, "magnetic_order": "none"}, "notes_on_the_results": {"notes": ["The polarisation is given as this route's and not as the crystal's, since a path with a barrier of over 300 meV per atom doesn't show that a field could reverse the crystal.", "The shifts of the crystal's sites run from the reference to the crystal, and are measured from the mean of the N atoms. The largest shift in any direction is 0.98 Å, of Al.", "The path has a gap at every point that was calculated.", "Another reference, in space group C2/c, lies 590 meV per atom above the crystal. Its unrelaxed path's barrier is 590 meV per atom. It gives the same polarisation.", "The remaining notes are on the crystal's structure and ground state.", "The crystal lies 13 meV per atom above another structure of this formula, a measured one (COD 9008860) in space group P6_3mc too but with its atoms arranged differently."]}, "run_times": {"this_property": ["r²SCAN relaxation, 3 runs (8 atoms): from 7 s (147 k-points, 4 steps) to 10 s (128 k-points, 10 steps) on 4 vCPUs (AMD EPYC), summing to 27 s.", "r²SCAN relaxation (8 atoms, 432 k-points, 2 steps): 5 s on 16 vCPUs (AMD EPYC).", "r²SCAN single point (8 atoms, 480 k-points): 9 s on 4 vCPUs (AMD EPYC).", "r²SCAN single point with band energies, 4 runs (8 atoms, 147 k-points): from 5 s (bands at 11 k-points) to 9 s (bands at 186 k-points) on 4 vCPUs (AMD EPYC), summing to 28 s.", "r²SCAN single point with Berry-phase polarisation, 13 runs (8 atoms, 192 k-points): 6 to 11 s each on 4 vCPUs (AMD EPYC), summing to 2.1 min.", "Together these used 14 vCPU-minutes."]}}